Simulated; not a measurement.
{"formula": "Mg2Cu2AgZn5", "space_group": "P4/mbm", "property": "electric field gradients and quadrupole couplings", "method": {"name": "r²SCAN", "program": "dft", "known_error": "In our tests on 74 crystals, 83 quadrupole couplings of various elements lay typically 10% from the measured ones, and within 25% four times in five, though small ones can be far off."}, "notes": ["The gradients are for atoms at rest. Vzz is the tensor's principal value of largest size. A coupling is the size of eQVzz/h, for the isotope's tabulated quadrupole moment Q (Stone, IAEA, INDC(NDS)-0833, 2021). A site's number counts its element's sites in the structure's order."], "caution": "Some of these results are doubtful; see the notes after them.", "values": {"sites": {"Mg": {"Vzz_1e21_V_per_m2": -1.84, "asymmetry": 0.1, "isotope": "25Mg", "quadrupole_coupling_size_MHz": 8.86, "highest_NQR_line_MHz": 2.65}, "Cu": {"Vzz_1e21_V_per_m2": 2.79, "asymmetry": 0.38, "Vzz_axis": "at right angles to c", "isotope": "63Cu", "quadrupole_coupling_size_MHz": 14.8, "highest_NQR_line_MHz": 7.59}, "Ag": {"Vzz_1e21_V_per_m2": -0.93, "asymmetry": 0.0}, "Zn1": {"Vzz_1e21_V_per_m2": 5.71, "asymmetry": 0.88, "isotope": "67Zn", "quadrupole_coupling_size_MHz": 16.8, "highest_NQR_line_MHz": 4.54}, "Zn2": {"Vzz_1e21_V_per_m2": 2.07, "asymmetry": 0.23, "isotope": "67Zn", "quadrupole_coupling_size_MHz": 6.12, "highest_NQR_line_MHz": 1.82}}}, "structure": {"cell": {"a": 8.707, "c": 4.009}, "sites": [["Mg", "4g", 0.1807, 0.6807, 0], ["Cu", "4g", 0.388, 0.888, 0], ["Ag", "2a", 0, 0, 0], ["Zn", "2c", 0, 0.5, 0.5], ["Zn", "8j", 0.071, 0.2081, 0.5]], "relaxed_in": "r²SCAN", "starting_structure": "a calculated one from the Alexandria database"}, "ground_state": {"method": "r²SCAN", "program": "dft", "energy_above_hull_meV_per_atom": 76, "magnetic_order": "none"}, "notes_on_the_results": {"notes": ["By Löwdin's projections, Cu's d orbitals hold 9.83 electrons, and dxy + dx²−y² − (dxz + dyz)/2 − dz² is −0.02, with z along the axis of Vzz. These counts move charge from anions to cations, so they compare only between sites with like neighbours, and to about 0.03 electron. A positive imbalance makes Vzz more positive, but uneven p orbitals, which aren't counted, often outweigh it.", "At Mg, Ag, Zn1 and Zn2, a coarser mesh of k-points may change the gradient by up to a quarter, or by 0.04 × 10²¹ V/m² where it is small.", "Where the asymmetry is near 1, Vzz's sign and axis say little."]}, "run_times": {"this_property": ["r²SCAN single point with electric field gradients, 2 runs (20 atoms): 24 s (300 k-points) and 39 s (648 k-points) on 16 vCPUs (Intel Xeon).", "r²SCAN single point (20 atoms, 300 k-points): 35 s on 16 vCPUs (Intel Xeon).", "Together these used 26 vCPU-minutes."]}}